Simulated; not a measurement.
{"formula": "LaPuZn2Sb2O2", "space_group": "P4mm", "property": "magnetic ordering temperature, exchange couplings and magnons", "method": {"name": "r²SCAN fit to collinear orders' energies, with a classical Monte Carlo", "program": "The DFT code and UppASD 6.0.2", "known_error": "Our tests had too few crystals with such spins to give its error."}, "notes": ["These values belong to the calculated collinear order, which may well not be the real one, and another order would have others.", "The couplings are from the energies of collinear orders, with the relaxed crystal held. 14 runs were made, in cells of up to 32 atoms. The k-meshes have 32 to 75 points. The order's distortion, which is averaged out of the structure, is left out of these runs too. It lowers the calculated order, so the model can understate that order's stability and its ordering temperature.", "The Curie–Weiss temperature is much rougher than an ordering temperature, and can have the wrong sign where couplings compete.", "With the same couplings, quantum spins S would have mean-field and Curie–Weiss temperatures (S + 1)/S times as large as these classical ones.", "The remaining notes are on the crystal's structure and ground state.", "A partly filled 5f shell has several states in r²SCAN, and a calculation can end in one that is up to 0.1 eV per atom above the lowest, with another gap and another ranking of the magnetic orders.", "r²SCAN puts the filled 5f levels of plutonium too high and the empty ones too low, so the real gap may be much wider than r²SCAN's.", "With spin–orbit coupling a gap in r²SCAN is usually too narrow, so it needn't be nearer the real one than the gap without.", "r²SCAN can choose the wrong magnetic order, or give one to a crystal that really has none."], "caution": "Some of these results are doubtful; see the notes after them.", "values": {"neel_temperature_K": null}, "structure": {"cell": {"a": 4.19, "c": 9.558}, "sites": [["La", "1a", 0, 0, 0], ["Pu", "1b", 0.5, 0.5, 0.238], ["Zn", "2c", 0.5, 0, 0.6202], ["Sb", "1a", 0, 0, 0.4414], ["Sb", "1b", 0.5, 0.5, 0.802], ["O", "2c", 0.5, 0, 0.1261]], "relaxed_in": "r²SCAN", "starting_structure": "a calculated one from the Open Quantum Materials Database"}, "ground_state": {"method": "r²SCAN", "program": "dft", "energy_above_hull_meV_per_atom": 9, "magnetic_order": "antiferromagnetic"}, "notes_on_the_results": {"notes": ["Because of the f moments of Pu, none of the figures below is given as a value.", "They are fitted to E = −Σ J e·e over pairs of unit vectors, so a positive J favours parallel spins. There are 4 couplings, out to 9.6 Å, which take in those of longer bonds. Of the couplings, 2 are too small to tell from none, and taken as none. The fit misses the energies by 0.70 meV per spin, where those energies span 76 meV per spin. The spins are Pu 5.0 μB, by the orders' net moments. Spin–orbit coupling is left out, and the functional describes the f moments of Pu badly, so what follows may be far from the truth. One of the orders lies 74 meV per spin below the calculated order.", "The chief couplings in meV, each with the first atom's number of such neighbours and how their spins lie: Pu–Pu −0.7 (4 at 4.19 Å, half opposed), −18.5 (4 at 8.38 Å, parallel).", "All of one atom's couplings add up to: Pu −73.8 meV. In such a sum each counts as positive where it favours this order. In the model, parallel spins lie 1.4 meV per spin above this order, with the structure held.", "Cooled in UppASD, the model ends in a spiral or canted state, 74 meV per spin below this order. In that state the Pu–Pu pairs at 4.19 Å that are opposed in this order have a mean cosine of 0.00, and the Pu–Pu pairs at 8.38 Å that are parallel in this order have a mean cosine of −1.00.", "In a classical Monte Carlo (UppASD) the cooled state orders at 65 K, against 278 K in mean field. That state isn't the collinear order that was calculated. In two directions or three the order has next to no stiffness against a slow twist, since its couplings are weak there, or cancel. The Monte Carlo's figure then rests on what little holds the order together, and on the shape of the sample that was simulated, so it isn't given as a value. Whether and where the real crystal orders would also depend on quantum fluctuations and on the anisotropy, which is left out. The Curie–Weiss temperature is −296 K for these classical spins.", "The remaining notes are on the crystal's structure and ground state.", "The ground state's moments on plutonium are the spins alone, without the orbital moments that spin–orbit coupling brings. The real moments on plutonium, and their order, may be quite different, or they may vanish.", "In its magnetic order, a distortion strains the crystal by up to 0.2%, which is averaged out in the structure that is given."]}, "run_times": {"this_property": ["r²SCAN single point, 9 runs (16 atoms, spin-polarised): from 35 s (50 k-points) to 8.5 min (60 k-points) on 4 vCPUs, summing to 28 min.", "r²SCAN single point, 5 runs (spin-polarised): from 78 s (32 atoms, 32 k-points) to 7.7 min (32 atoms, 45 k-points) on 16 vCPUs, summing to 23 min.", "UppASD, classical Heisenberg Monte Carlo temperature scan with the model's ground state (2 spins and 8 couplings per cell, supercells of some thousands of spins): 52 s on 16 vCPUs (Intel Xeon).", "Together these used 8.3 vCPU-hours."]}}